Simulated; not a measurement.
{"material": "amorphous In₈₀W₂₀ oxide", "family": "amorphous oxide semiconductors", "design": {"base": "In", "second": "W", "second_percent": 20, "third": null, "third_percent": 0, "fourth": null, "fourth_percent": 0}, "nominal_atomic_percent": {"In": 28.57, "O": 64.29, "W": 7.14}, "method": "The learned potential PET-MAD-S 1.6 cooled 6 melts of about 98 atoms (starting temperature 3100 to 3600 K) at 69 to 210 K/ps, with its pressure corrected to DFT's, to 45% of their starting temperature, and then to 300 K in a few ps. r²SCAN+rVV10 then relaxed each glass's atoms and volume at 0 K. Springs kept the hot anions from pairing. So fast a quench leaves more disorder than a real glass has, and the composition may really crystallise or unmix. VASP then calculated the cells in r²SCAN+rVV10 at one k-point, without spin. A cell counts as relaxed if no force is over 0.15 eV/Å. A learned potential proposes how the ions follow a strain or a field, and directions in which it slides are pinned. That can leave one cell's modulus a fifth too high. The moduli are Voigt's averages, an upper bound. Neighbours are counted within 1.32 times the cation's usual distance to its three nearest anions, and their means are over the cations. The mean bond length averages each kind of bond's median. The formation energy is from the elements' crystals and molecules, whose runs had their own cutoff and k-meshes, with no correction. The electrons' responses are plain r²SCAN's. ε∞ is from our DFT code, by perturbation theory on a 3×3×3 mesh, with the cells as VASP had relaxed them. The ions' part of κ is VASP's, with Born charges from a finite field at one k-point. The spectrum is VASP's, of independent electrons on a 3×3×3 mesh, with the empty bands raised by HSE06's shift. Tauc's line is fitted where α is 30,000 to 200,000 per cm, and no gap is given where it ends well below the cells' lowest transitions. The index is at 633 nm, from our DFT code's ε∞, with that spectrum's dispersion.", "check_against_measurements": {"summary": "Against measurements on dense films and bulk glasses of oxides and oxynitrides, this method's mean error, and its root-mean-square error in a change, were: density 1% low and 5% (45 cases); Young's modulus 18% low and 21% (29 cases); index 1% high and 3% (34 cases); dielectric constant κ 3% low and 37% (76 cases); Tauc gap 13% low and 23% (31 cases, and 1 with no value). Over amorphous materials of all sorts, they were 1% high and 2% for 50 bond lengths, and 1% high and 13% for 53 coordination numbers. No formation energy or thermal conductivity was compared. Those cases had ε∞ from VASP's finite field at one k-point, so the index and κ with our DFT code's ε∞ haven't been compared with measurements.", "properties": {"density": {"bar": "met", "least_change_taken_as_resolved": "12%"}, "Young's modulus": {"bar": "missed, with an error in a change of 21% (23% among films), against a bar of 11% and 64% for predicting no change", "least_change_taken_as_resolved": "26%"}, "refractive index": {"bar": "missed, with an error in a change of 4.1% among films, against a bar of 3.5% and 19% for predicting no change", "least_change_taken_as_resolved": "7%"}, "dielectric constant κ": {"bar": "missed, with an error in a change of 37% (45% among films), against a bar of 15% and 90% for predicting no change", "least_change_taken_as_resolved": "57%"}, "mean bond length": {"bar": "missed, with an error in a change of 2.7% among films, against a bar of 2% and 22% for predicting no change", "least_change_taken_as_resolved": "4%"}, "mean coordination number": {"bar": "missed, with an error in a change of 13% (15% among films), against a bar of 10% and 69% for predicting no change", "least_change_taken_as_resolved": "17%"}}}, "density_g_per_cm3": {"mean": 6.841, "standard_error": 0.054, "cells": 6}, "youngs_modulus_gpa": {"mean": 85.933, "standard_error": 2.959, "cells": 6}, "refractive_index": {"mean": 2.121, "standard_error": 0.019, "cells": 4}, "static_dielectric_constant": {"mean": 15.089, "standard_error": 0.604, "cells": 4}, "tauc_gap_ev": {"mean": 3.093, "standard_error": 0.09, "cells": 4}, "mean_coordination": {"mean": 5.567, "standard_error": 0.044, "cells": 6}, "mean_bond_length_angstrom": {"mean": 2.098, "standard_error": 0.003, "cells": 6}, "formation_energy_ev_per_atom": {"mean": -1.915, "standard_error": 0.004, "cells": 6}, "reuss_lower_bound_on_youngs_modulus_gpa": 77.269, "neighbours": {"In": {"O": {"number": 5.649, "median_distance_angstrom": 2.153}}, "O": {"In": {"number": 2.511, "median_distance_angstrom": 2.153}, "W": {"number": 0.582, "median_distance_angstrom": 1.862}}, "W": {"O": {"number": 5.238, "median_distance_angstrom": 1.862}}}, "spectrum": {"note": "Near and below the gap it includes the defect states that so fast a quench leaves.", "photon_energy_ev": [2.1, 2.6, 3.1, 3.6, 4.1, 4.6, 5.1, 5.6, 6.1], "epsilon_2": [0.0, 0.0, 0.031, 0.291, 0.789, 1.487, 2.41, 3.12, 3.656]}, "notes_on_the_results": {"remarks": ["1 of the 6 melts showed Bragg peaks at first, and ended amorphous only when cooled again, faster.", "HSE06's highest filled and lowest empty levels at Γ, which may be a defect's, lie 3.02, 3.06, 3.03, 2.79 eV apart in the cells. It puts the six levels on each side of the gap 1.06 eV further apart, on average, than r²SCAN does.", "Tauc's line is fitted to the cells' mean r²SCAN spectrum of independent electrons, raised by that much, where α is 30,000 to 200,000 cm⁻¹. α first reaches 10,000 cm⁻¹ at 3.40 eV and 100,000 cm⁻¹ at 4.40 eV.", "The cells' own indices are 2.157, 2.106, 2.074, 2.145, and those cells' mean density is 6.850 g/cm³."]}, "run_times": ["melt and quench on the learned potential PET-MAD-S 1.6, 6 runs (98 atoms): 2,209 to 6,097 s each on 16 vCPUs (AMD EPYC, Intel Xeon).", "r²SCAN response to a field in our DFT code, 4 runs (98 atoms): 31 to 35 s each on one H100."]}